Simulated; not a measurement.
{"formula": "Sr3Cd8Ge4", "space_group": "I4/mmm", "property": "surface energy and work function", "of": {"face": "(1 0 1)", "terminations": ["Sr, with Cd at 0.37 Å and Cd at 0.58 Å beneath it as cut", "Cd, with Cd at 0.22 Å and Ge at 0.55 Å beneath it as cut"]}, "method": {"name": "r²SCAN on a slab", "program": "dft", "known_error": "In our r²SCAN tests, work functions were 0.2 eV too low on average and up to 0.7 (37 faces of 16 crystals), and five elements' mean surface energies within 21% of measurement; compounds' are untested."}, "notes": ["The surface stress is rough: in our test on one face of a metal, it went from 0.8 to 1.9 N/m with the mesh and the thickness.", "The cut breaks 14.7 Sr–Cd (3.51 to 3.92 Å), 9.8 Cd–Cd (2.86 to 3.19 Å), 9.8 Sr–Ge (3.41 to 3.43 Å) and 4.9 Cd–Ge (2.80 to 2.81 Å) bonds per nm², for the two new faces together.", "The slab's two sides differ, so its energy and stress are their means, and any pair of numbers is in the order of the terminations.", "The slab is bare and stoichiometric. A learned potential (PET-OMat) chose its cut and starting positions, from which r²SCAN relaxed it, with its middle held. A reconstruction may have been missed, and no other thickness was tried."], "caution": "Some of these results are doubtful; see the notes after them.", "structure": {"cell": {"a": 4.516, "c": 35.941}, "sites": [["Sr", "2a", 0, 0, 0], ["Sr", "4e", 0, 0, 0.3291], ["Cd", "4d", 0, 0.5, 0.25], ["Cd", "4e", 0, 0, 0.1303], ["Cd", "8g", 0, 0.5, 0.0816], ["Ge", "4e", 0, 0, 0.2039], ["Ge", "4e", 0, 0, 0.4651]], "relaxed_in": "r²SCAN", "starting_structure": "a calculated one from the Open Quantum Materials Database", "slab": {"atoms": 45, "thickness_A": 13.4, "surface_cell": {"a": 4.52, "b": 18.25, "gamma": 97.1}}}, "values": {"mean_surface_energy_J_per_m2": 0.83, "work_function_eV": [3.28, 3.82], "mean_tensile_surface_stress_averaged_over_directions_N_per_m": 0.6, "outer_atoms_move_out_from_slab_middle_A": [{"Sr": -0.37}, {"Cd": -0.4}]}, "ground_state": {"method": "r²SCAN", "program": "dft", "energy_above_hull_meV_per_atom": 0, "magnetic_order": "none"}, "notes_on_the_results": {"notes": ["The final run, on a finer mesh than the relaxation's, leaves forces of up to 0.09 eV/Å, so the moves are rough.", "Another cut of this face gives 0.81 J/m²."]}, "run_times": {"this_property": ["The learned potential PET-OMat, first guess at the structure, which DFT may not use (15 atoms): 10 s on 4 vCPUs (AMD EPYC).", "The learned potential PET-OMat, screening and relaxations of candidate slabs, 3 runs (at most 112 atoms): from 57 s (1 face) to 4.9 min (13 faces) on 16 vCPUs (AMD EPYC), summing to 7.5 min.", "r²SCAN relaxation in a fixed cell, 5 runs (cell with vacuum): from 15 s (15 atoms, 64 k-points, 4 steps) to 3.2 min (90 atoms, 8 k-points, 5 steps) on 16 vCPUs (AMD EPYC), summing to 8.8 min.", "r²SCAN single point, 9 runs: from 34 s (15 atoms, 576 k-points) to 3.7 min (15 atoms, 621 k-points) on 16 vCPUs, summing to 18 min.", "r²SCAN single point (15 atoms, 144 k-points, cell with vacuum): 43 s on 4 vCPUs (AMD EPYC).", "Together these used 9.3 vCPU-hours.", "These runs were for 5 cuts of its faces together."]}}